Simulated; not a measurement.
{"property": "adsorption energy", "adsorbate": "Hhfac", "adsorbate_name": "hexafluoroacetylacetone (enol)", "adsorbate_formula": "C5H2F6O2", "surface": "bare α-Al₂O₃(0001)", "series": ["Adsorption of Hhfac on bare oxides, changing the oxide", "Adsorption of Hhfac on α-Al₂O₃(0001), changing how the surface is ended"], "definition": "The energy of the slab with one adsorbate, less those of the relaxed clean slab and the free adsorbate, so that a negative one means binding. It has no zero-point, thermal or spin–orbit term.", "method": "Plane-wave PAW DFT, with a dipole correction and Gaussian smearing of 0.01 eV, extrapolated to none. r²SCAN+rVV10 relaxed the slabs at a cutoff of 570 eV with the Γ point. rev-vdW-DF2, RPBE-D3, HSE06-D3 and ωB97M-V are self-consistent single points on those structures, at 510 eV (570 for ωB97M-V). D3 is the dftd3 library's, with zero damping for RPBE and Becke–Johnson damping for HSE06. The free adsorbate is in a box, at Γ, relaxed from a conformer that the learned potential OrbMol chose. The DFT code's cutoffs are the middle of a smooth edge, and its single points have its search for lower electronic states. The slab's runs have no spin, and that with the adsorbate was tested for a magnetic state.", "slab": "The slab was cut from the bulk crystal, with 4 Al–O₃–Al layers, of which the lowest is held. Its back is bare and relaxed. Its cell has 56 Al and 84 O, and one adsorbate on one side, which is 0.73 per nm².", "search": "The learned potential PET-MAD with D3 and another learned potential proposed poses from 240 starts and 48 further moves. DFT took a few steps in 13 trials, and went on to relax 7. The search was for the whole molecule, and didn't look for its reactions, whose products may lie much lower. Starts were put in contact, so a barrier may lie between the gas and a structure here.", "known_errors": "Against 25 measured energies of small molecules on bare MgO, TiO₂ and ZnO, r²SCAN+rVV10 passed our check. It missed them by 0.12 eV on average (20% of their mean), always binding too strongly, and changes between like cases by 0.08 eV (23%). The other methods' errors in the energies were 9% in rev-vdW-DF2, 17% in RPBE-D3, 24% in HSE06-D3 and 19% in ωB97M-V. None of those adsorbates had F, so this case counts as unchecked. In 76 adsorptions of molecules on silicon and, less often, its oxide and nitride, mostly weak ones, the mean differences from our values corrected to CCSD(T) were 8% (0.05 eV) for r²SCAN+rVV10, 10% for rev-vdW-DF2, 12% for ωB97M-V, 15% for RPBE-D3 and 17% for HSE06-D3. In 70 random cases, two searches that were at least as thorough as this one differed by over 0.05 eV in five (by up to 1.2 eV, or about 50%), and in a sixth only one of them found a minimum with the molecule whole. So a lower structure is missed in a few per cent or more. In 25 cases, 1.3 to 2 times the area moved the energy by 0.02 eV on average (1%), and 0.19 at most. In 27 cases on nine crystalline faces, a slab half as thick again moved it by 0.01 eV on average (1%) and 0.08 at most, but on rutile TiO₂(110) the thickness moved it by up to 0.3 eV (12%).", "adsorption_energy_eV": {"r²SCAN+rVV10": -1.72, "rev-vdW-DF2": -1.35, "RPBE-D3": -1.01, "HSE06-D3": -1.56, "ωB97M-V": -1.81}, "agreement": "The 5 functionals agree on the sign. They span 0.80 eV, or 47% of r²SCAN+rVV10's value.", "lower_product_from_another_start": {"about": "So in r²SCAN+rVV10 the whole adsorbate is at best metastable. The barrier to this wasn't calculated and may be high, and other products may lie lower.", "binding": "It is split into C5HF6O2 (bonded to the surface's Al) and H (bonded to the surface's O). Within the adsorbate 1 O–H bond opened.", "energy_from_the_same_zero_eV": {"r²SCAN+rVV10": -3.04, "rev-vdW-DF2": -2.71, "RPBE-D3": -2.6, "HSE06-D3": -2.89, "ωB97M-V": -3.01}}, "in_r²SCAN+rVV10": {"geometry": {"about": "A bond here is a distance within 0.4 Å of the sum of two covalent radii, or 0.3 Å with H.", "binding": "1 of its O is bonded to 1 Al of the surface; 1 of its C is bonded to 1 O of the surface; 2 of its F are each bonded to 1 Al of the surface. Within the slab 1 Al–O bond opened.", "bonds_to_the_surface": {"adsorbate O (which had bonds to 1 C) to surface Al (which had bonds to 3 O)": {"ang": [1.81], "bond_index_ICOBI": [0.51]}, "adsorbate C (which had bonds to 2 C and 1 O) to surface O (which had bonds to 3 Al)": {"ang": [1.46], "bond_index_ICOBI": [0.89]}, "adsorbate F (which had bonds to 1 C) to surface Al (which had bonds to 3 O)": {"ang": [1.98, 1.98], "bond_index_ICOBI": [0.27, 0.27]}}, "height_of_its_lowest_C_over_the_outermost_Al_and_O_ang": 1.84, "its_most_changed_bonds_free_and_adsorbed_ang": {"C–O": [[1.233, 1.388], [1.307, 1.334]], "C–F": [[1.345, 1.467], [1.338, 1.441], [1.345, 1.32], [1.338, 1.314]], "C–C": [[1.428, 1.5], [1.363, 1.335], [1.541, 1.561], [1.518, 1.502]]}, "angles_free_and_adsorbed_deg": {"at its bonded C": [[116.8, 118.9, 124.3], [106.1, 108.0, 112.6]]}, "largest_move_in_the_slab_but_for_H_ang": {"Al": 0.52}, "shortest_distance_to_its_periodic_images_ang": 6.59}, "parts_of_the_energy_eV": {"straining_the_slab": 2.12, "straining_the_adsorbate": 2.67, "joining_the_two_in_those_shapes": -6.51}, "rVV10's_term_within_the_whole_eV": -0.6, "bader_charges_e": {"net_on_the_adsorbate's_atoms": -0.44, "at_its_closest_bonds_before_and_after": {"adsorbate O (which had bonds to 1 C)": [-1.15, -1.3], "adsorbate C (which had bonds to 2 C and 1 O)": [1.0, 1.09], "surface O (which had bonds to 3 Al)": [-1.71, -1.38], "adsorbate F (which had bonds to 1 C)": [-0.66, -0.7]}}, "dipole_of_the_free_adsorbate_debye": 0.79, "shift_of_the_vacuum_level_on_adsorption_eV": -0.01, "other_relaxed_structures": [{"binding": "2 of its O are each bonded to 1 Al of the surface; 1 of its C is bonded to 1 O of the surface. Within the slab 1 Al–O bond opened and 1 Al–O bond formed.", "closest_bonds": ["adsorbate O (which had bonds to 1 C) to surface Al (which had bonds to 3 O), 1.84 Å", "adsorbate C (which had bonds to 2 C and 1 O) to surface O (which had bonds to 3 Al), 1.43 Å"], "energy_from_the_same_zero_eV": -1.57}], "structure": {"about": "In Å, from the slab's nearest atom, with z along the outward normal.", "cell_ang": [[12.576, 0.0, 0.0], [-6.288, 10.891, 0.0], [0.0, 0.0, 28.0]], "adsorbate": ["O -1.22 0.19 1.86", "C 0.10 0.14 1.45", "C 0.89 1.33 1.89", "C 0.35 2.32 2.62", "O -0.87 2.40 3.13", "C 1.15 3.56 2.90", "F 1.85 3.54 4.02", "F 0.43 4.66 2.85", "F 2.15 3.71 1.87", "C 0.77 -1.10 2.13", "F 0.83 -0.92 3.43", "F 0.26 -2.28 1.88", "F 2.18 -1.17 1.74", "H 1.92 1.39 1.56", "H -1.32 1.56 2.84"], "nearest_atoms_of_the_slab": ["O 0.00 0.00 0.00", "Al -1.80 0.44 0.16", "Al 1.98 3.56 -0.10", "Al 2.82 -1.18 -0.13", "O 2.57 0.47 -0.48", "O 1.53 -2.20 -0.59", "O 0.71 2.50 -0.52", "O -0.98 -2.58 -0.53", "O 1.68 5.18 -0.49", "O 3.51 2.91 -0.48", "O -2.92 -0.65 -0.50", "O -1.92 2.03 -0.45", "Al 1.08 0.96 -1.34", "Al -0.75 -4.25 -0.37", "O 4.39 -1.75 -0.46", "O 0.83 -4.85 -0.48", "O -0.96 4.47 -0.45", "O 4.25 5.55 -0.47", "Al 3.74 1.42 -1.62", "Al 0.18 -1.80 -1.79", "O 5.14 0.88 -0.46"]}}, "orbital_levels_from_the_vacuum_eV": {"about": "A thin slab's edges differ from a thick crystal's, and may be those of either face. An empty level within 1.2 eV of the vacuum is left out.", "r²SCAN+rVV10": {"clean_slab_over_the_whole_zone": {"highest_filled": -6.63, "lowest_empty": -1.29}, "free_adsorbate": {"highest_filled": -7.6, "lowest_empty": -3.84}, "with_the_adsorbate_on_the_mesh": {"highest_filled": -6.33, "lowest_empty": -1.91, "shares_of_those_on_the_adsorbate": [0.57, 0.92]}}, "HSE06": {"clean_slab_over_the_whole_zone": {"highest_filled": -7.37}, "free_adsorbate": {"highest_filled": -8.16, "lowest_empty": -3.49}, "with_the_adsorbate_on_the_mesh": {"highest_filled": -7.01, "lowest_empty": -1.49, "shares_of_those_on_the_adsorbate": [0.68, 0.92]}}}, "runs_below": "They are those on the slab with its adsorbate, and any that ran out of memory. The references' had like inputs, and are left out with their warnings. The first steps were stopped after six on purpose, which the DFT code can call a failure.", "run_times": ["relaxations with a learned potential, and not DFT (155 atoms): 51 s on one shared H100.", "search for poses with the learned potential PET-MAD-S 1.6.0 and D3 (155 atoms): 2,681 s on 16 vCPUs (AMD EPYC).", "r²SCAN+rVV10 first steps from several poses in the DFT code, 4 runs (155 atoms): 193 to 385 s each on 8 vCPUs (AMD EPYC).", "r²SCAN+rVV10 relaxation, 7 runs (155 atoms): 77 to 310 s each on 8 vCPUs (AMD EPYC).", "r²SCAN+rVV10 single point, 3 runs (155 atoms): 173 to 374 s each on 8 vCPUs (AMD EPYC).", "rev-vdW-DF2 and RPBE single points, 2 runs (155 atoms): 46 to 57 s each on 8 vCPUs (AMD EPYC).", "HSE06 single point, 2 runs (155 atoms): 20 to 24 s each on one H200.", "ωB97M-V single point, 2 runs (155 atoms): 22 to 33 s each on one H200."]}